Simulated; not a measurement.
{"formula": "MgHf2Pd9", "space_group": "P4/mmm", "property": "orbital make-up of the electronic states", "method": {"name": "r²SCAN, with Löwdin's projections of the states", "program": "our DFT code", "known_error": "In our tests on 61 crystals, our DFT code and VASP agreed within 0.05 eV on a centre and 1 point on a share nine times in ten, but another choice of orbitals often changes a share by 10 to 60% of itself, and typically moves a centre by 0.1 eV, or by 0.3 for an early metal's d and 0.7 for a metal's p."}, "notes": ["Our DFT code projects the states on free atoms' orbitals, made orthogonal by Löwdin's method, and our own script averages over energy, so counts and shares are approximate.", "A shell's centre is the mean energy of the middle 80% of its filled states, over all its element's atoms, and its marks are the means around their 10% and 90% points. Its count includes its share of the bonds, so a formally empty shell has one too.", "Energies are from the Fermi level, and states are counted down to −12 eV, or −17 for Hf 5d. A shell may have gaps between its marks, so its centre is a mean and needn't be a level. Weight in a distant band can pull a mark far out, and the centre too.", "Densities of states are of both spins, and are converged to about 5%, except beside narrow peaks and in dips. Those at the Fermi level are averaged over about 0.1 eV, so beside a steep edge they take in its tail.", "The rest of the states lies in shells that aren't named, such as most elements' outer s, or in no orbital, as between the atoms. Most metals' empty p shells aren't projected on, so their neighbours' counts and shares take in part of that weight.", "These states are calculated without spin–orbit coupling, which would split Hf 5d."], "values": {"filled_shells": {"Hf 5d": {"electrons_per_atom": 2.7, "centre_eV": -3.15, "lower_mark_eV": -5.1, "upper_mark_eV": -0.7}, "Pd 4d": {"electrons_per_atom": 9.3, "centre_eV": -2.86, "lower_mark_eV": -4.7, "upper_mark_eV": -1.0}}, "states_at_the_fermi_level_per_eV_per_atom": 0.41, "mean_states_per_eV_per_atom_in_ranges_from_the_fermi_level": {"−1.5 to 0 eV": 0.99, "−0.3 to 0 eV": 0.67, "0 to 0.3 eV": 0.27, "0 to 1.5 eV": 0.13}, "shares_at_the_fermi_level_percent": {"Pd 4d": 57, "Hf 5d": 15, "the rest": 27}, "states_at_the_fermi_level_per_eV_per_atom_of_its_element": {"Hf 5d": 0.38, "Pd 4d": 0.31}}, "structure": {"cell": {"a": 3.975, "c": 11.865}, "sites": [["Mg", "1a", 0, 0, 0], ["Hf", "2g", 0, 0, 0.3277], ["Pd", "1c", 0.5, 0.5, 0], ["Pd", "2e", 0, 0.5, 0.5], ["Pd", "2h", 0.5, 0.5, 0.3346], ["Pd", "4i", 0, 0.5, 0.1679]], "relaxed_in": "r²SCAN", "starting_structure": "a calculated one from the Alexandria database"}, "ground_state": {"method": "r²SCAN", "program": "our DFT code", "energy_above_hull_meV_per_atom": 0, "magnetic_order": "none"}, "notes_on_the_results": {"notes": ["Within 1.5 eV of the Fermi level the density of states, per eV and atom and averaged over about 0.1 eV, is highest (1.55) at the lower end of that range. Within 1.5 eV of the Fermi level it is lowest (0.058) at +0.85 eV."]}, "run_times": {"this_property": ["Our DFT code, r²SCAN single point with density of states (12 atoms, 243 k-points, 1,734-point k-mesh for the density of states): 23 s on 16 vCPUs (AMD EPYC)."]}}